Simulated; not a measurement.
{"formula": "SrMgSi2P4", "space_group": "I-4", "property": "surface energy and band edges", "of": {"face": "(1 0 0)", "termination": "P, with P at 0.32 Å and SrMgSi2 at 1.47 Å beneath it as cut"}, "method": {"name": "r²SCAN on a slab, with HSE06 for the band edges that are marked so", "program": "dft", "known_error": "In our tests on ten faces, ionisation energies were on average 0.4 eV off in HSE06 and 0.8 in r²SCAN, and up to 1.1 and 1.7 too low (MgO), and seven faces' affinities 0.3 and 0.4 eV off on average, and up to 0.9 and 1.2; the surface energy is untested."}, "notes": ["The band edges are the crystal's own, and leave out the face's states in the gap.", "The cut breaks 7.4 Sr–P (2.96 Å), 3.7 Mg–P (2.69 Å) and 3.7 Si–P (2.27 Å) bonds per nm², for the two new faces together.", "The slab is bare and stoichiometric. A learned potential (PET-OMat) chose its cut and starting positions, from which r²SCAN relaxed it, with its middle held. A reconstruction may have been missed.", "The remaining notes are on the crystal's structure and ground state.", "The gap in r²SCAN is typically 20 to 30% too narrow, by our tests."], "caution": "Some of these results are doubtful; see the notes after them.", "structure": {"cell": {"a": 6.425, "c": 8.398}, "sites": [["Sr", "2a", 0, 0, 0], ["Mg", "2c", 0, 0.5, 0.25], ["Si", "2b", 0, 0, 0.5], ["Si", "2d", 0, 0.5, 0.75], ["P", "8g", 0.1786, 0.229, 0.6436]], "relaxed_in": "r²SCAN", "starting_structure": "a calculated one from the Open Quantum Materials Database", "slab": {"atoms": 48, "thickness_A": 19.3, "surface_cell": {"a": 6.42, "b": 8.4, "gamma": 90.0}}}, "values": {"surface_energy_J_per_m2": 0.78, "ionisation_energy_eV": 5.61, "electron_affinity_eV": 4.09, "ionisation_energy_hse06_eV": 5.84, "electron_affinity_hse06_eV": 4.04, "gap_at_face_eV": 0.97, "filled_surface_states_above_valence_top_eV": 0.27, "empty_surface_states_below_conduction_bottom_eV": 0.27, "tensile_surface_stress_averaged_over_directions_N_per_m": 1.4, "outer_atoms_move_out_from_slab_middle_A": {"P": 0.16}}, "ground_state": {"method": "r²SCAN", "program": "dft", "energy_above_hull_meV_per_atom": 85, "magnetic_order": "none"}, "notes_on_the_results": {"notes": ["Another cut of this face, which the learned potential puts about as low or lower, wasn't calculated to the end or failed a check."]}, "run_times": {"this_property": ["The learned potential PET-OMat, first guess at the structure, which DFT may not use (8 atoms): 7 s on 4 vCPUs (Intel Xeon).", "The learned potential PET-OMat, screening and relaxations of candidate slabs, 4 runs (at most 128 atoms): from 48 s (1 face) to 4.7 min (13 faces) on 16 vCPUs, summing to 8.8 min.", "r²SCAN single point, 19 runs: from 9 s (32 atoms, 6 k-points, cell with vacuum) to 5.8 min (96 atoms, 27 k-points, cell with vacuum) on 16 vCPUs, summing to 15 min.", "r²SCAN single point, 9 runs: from 13 s (8 atoms, 80 k-points) to 36 s (32 atoms, 6 k-points, cell with vacuum) on 4 vCPUs (Intel Xeon), summing to 3.8 min.", "r²SCAN relaxation in a fixed cell, 8 runs (cell with vacuum): from 14 s (24 atoms, 9 k-points, 5 steps) to 58 s (40 atoms, 9 k-points, 8 steps) on 16 vCPUs, summing to 3.5 min.", "r²SCAN single point with band energies, 4 runs (cell with vacuum): from 33 s (48 atoms, 20 k-points, bands at 16 k-points) to 69 s (48 atoms, 12 k-points, bands at 16 k-points) on 16 vCPUs, summing to 3.4 min.", "r²SCAN single point with band energies (8 atoms, 4×4×4 k-mesh, bands at 1 k-point): 7 s on 4 vCPUs (Intel Xeon).", "HSE06 single point with band energies (8 atoms, 4×4×4 k-mesh, bands at 3 k-points): 12 s on 16 vCPUs (AMD EPYC).", "HSE06 single point, 3 runs (cell with vacuum): from 11 s (24 atoms, 4 k-points) to 1.7 min (32 atoms, 6 k-points) on 16 vCPUs, summing to 2.7 min.", "Together these used 9.2 vCPU-hours.", "These runs were for 6 cuts of its faces together."]}}